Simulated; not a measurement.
{"formula": "U3Ni4Si4", "space_group": "Immm", "property": "Bader charges", "method": {"name": "r²SCAN, with Bader's analysis of the density", "program": "our DFT code", "known_error": "In our tests on over 100 crystals, our DFT code's and VASP's mean charges of an element differed by 0.01 e in the median, and by about 0.3 e at most, in perchlorates, where our DFT code's match a calculation with all the electrons."}, "notes": ["Sites are numbered by element in the order of the structure's list, and are given only where an element's atoms differ by 0.05 e or more.", "A Bader charge is not an oxidation state: in a salt it's usually smaller, and in an alloy it also counts how the atoms share the space.", "Our own script averages the atoms' charges, and gives any maximum of the density on a bond between two like atoms of a non-metal or metalloid to those atoms.", "Electrons between the atoms, as in an electride, count as an atom's unless the density has a maximum there.", "The values leave out spin–orbit coupling.", "The remaining notes are on the crystal's structure and ground state.", "A partly filled 5f shell has several states in r²SCAN, and a calculation can end in one that is up to 0.1 eV per atom above the lowest, with another gap and another ranking of the magnetic orders. In our tests, r²SCAN's volumes for metals with moments on uranium ran from 4% too small to 7% too large.", "DFT can miss strong correlation in the 5f bands of uranium, so the real states at the Fermi level may be quite different.", "r²SCAN can give a metal moments that are too large, or that the real one lacks, and can choose the wrong order."], "caution": "The crystal's structure or ground state is in some doubt; see the notes after the results.", "structure": {"cell": {"a": 3.981, "b": 3.995, "c": 22.959}, "sites": [["U", "2a", 0, 0, 0], ["U", "4j", 0.5, 0, 0.3497], ["Ni", "4i", 0, 0, 0.2493], ["Ni", "4j", 0.5, 0, 0.0978], ["Si", "4i", 0, 0, 0.4485], ["Si", "4j", 0.5, 0, 0.1979]], "relaxed_in": "r²SCAN", "starting_structure": "a calculated one from the Materials Project"}, "values": {"mean_charges_e": {"U": 1.54, "Ni": -0.74, "Si": -0.41}, "charges_of_unlike_sites_e": {"U1": 1.51, "U2": 1.56, "Ni1": -0.59, "Ni2": -0.9, "Si1": -0.65, "Si2": -0.18}, "mean_basin_volumes_Å3": {"U": 20.3, "Ni": 14.5, "Si": 15.9}}, "ground_state": {"method": "r²SCAN", "program": "our DFT code", "energy_above_hull_meV_per_atom": 36, "magnetic_order": "antiferromagnetic"}, "notes_on_the_results": {"notes": ["The remaining notes are on the crystal's structure and ground state.", "The ground state's moments on uranium are the spins alone, without the orbital moments that spin–orbit coupling brings. The real moments on uranium, and their order, may be quite different, and in many such metals they vanish.", "In its magnetic order, a distortion shifts atoms by up to 0.06 Å, which is averaged out in the structure that is given."]}, "run_times": {"this_property": ["Our DFT code, r²SCAN single point with Bader charges (22 atoms, 315 k-points, spin-polarised): 45 min on 16 vCPUs (AMD EPYC)."]}}